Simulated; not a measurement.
{"formula": "LiBiMgO4", "space_group": "Imma", "property": "relaxed structure and formation energy", "method": {"name": "r²SCAN", "program": "dft", "known_error": "On oxides and halides in our tests, it missed measured formation enthalpies by 0.07 eV per atom and volumes by 1% on average. Its competing phases and elements may have used any of our builds. Put on one zero, their energies agreed within 0.13 meV per atom in nine of ten, but about one magnetic run in fifty ended in another state."}, "notes": ["A learned potential took the relaxation's first steps, and DFT finished it. No distortion of lower symmetry was looked for, except any that an order of spins or orbitals brings, so the crystal may be unstable against one.", "The values with spin–orbit coupling rest on a further run, with no atom moved. All the others leave it out. In our tests on four compounds of Pb, formation energies lay 0.12 eV per atom below measured enthalpies on average without the coupling, and 0.03 below with it.", "The hull is built from a list of measured and predicted phases of these elements, in the same method. Most of those were relaxed by a learned potential and then loosely by DFT, which in a few left the potential's cell as it was.", "Without spin–orbit coupling, which lowers free atoms of Tl, Pb, Bi and Po, the cohesive energy is too high.", "A label such as O1 counts that element's sites, in the structure's order.", "The formation energy is relative to bcc Li, rhombohedral Bi, hcp Mg and O₂ molecules.", "Our list of phases has no other structure of this formula, so none was compared.", "The gap in r²SCAN is typically 20 to 30% too narrow, by our tests."], "structure": {"cell": {"a": 6.104, "b": 6.464, "c": 8.672}, "sites": [["Li", "4e", 0, 0.25, 0.6404], ["Bi", "4a", 0, 0, 0], ["Mg", "4c", 0.25, 0.25, 0.25], ["O", "8h", 0, 0.0265, 0.2346], ["O", "8i", 0.2353, 0.25, 0.0049]], "relaxed_in": "r²SCAN", "before_relaxation": {"source": "a calculated one from the Alexandria database", "space_group": "Imma", "cell": {"a": 6.188, "b": 6.549, "c": 8.827}, "sites": [["Li", "4e", 0, 0.25, 0.6419], ["Bi", "4a", 0, 0, 0], ["Mg", "4c", 0.25, 0.25, 0.25], ["O", "8h", 0, 0.0263, 0.2354], ["O", "8i", 0.237, 0.25, 0.0058]]}}, "values": {"formation_energy_eV_per_atom": -1.796, "energy_above_hull_meV_per_atom": 12, "cohesive_energy_eV_per_atom": 4.22, "band_gap_eV": 1.77, "gap_is_direct": false, "least_direct_gap_eV": 1.8, "density_g_per_cm3": 5.91, "volume_Å3_per_atom": 12.22, "magnetic_order": "none", "formation_energy_with_spin_orbit_eV_per_atom": -1.732, "band_gap_with_spin_orbit_eV": 1.8, "least_direct_gap_with_spin_orbit_eV": 1.82, "dimensions_of_bonding": 3, "is_polar": false, "nearest_neighbours_Å": {"Bi–O": 2.04, "Li–O": 2.05, "Mg–O": 2.11}, "neighbours": {"Li": "4 O (2 at 2.05 and 2 at 2.09 Å) [LiO₄ tetrahedron, angles 104 to 118°]", "Bi": "6 O (2 at 2.04 and 4 at 2.16 Å) [BiO₆ octahedron, angles 83 to 97°]", "Mg": "6 O (4 at 2.11 and 2 at 2.13 Å) [MgO₆ octahedron, angles 85 to 95°]", "O1": "1 Bi at 2.04 Å, 1 Li at 2.09 Å and 2 Mg at 2.11 Å", "O2": "1 Li at 2.05 Å, 1 Mg at 2.13 Å and 2 Bi at 2.16 Å"}, "shortest_distances_of_other_pairs_Å": {"Mg–Mg": 3.05, "Bi–Mg": 3.1, "Bi–Bi": 3.23, "Li–Bi": 3.51, "Li–Li": 3.6, "Li–Mg": 3.7}, "lowest_mixture_of_other_formulas": [{"formula": "Bi2Mg4O9", "space_group": "P-3c1", "share_of_atoms": 0.536, "formation_energy_eV_per_atom": -2.036, "structure_is_from": "Alexandria"}, {"formula": "Li3BiO4", "space_group": "P4_2/mnm", "share_of_atoms": 0.286, "formation_energy_eV_per_atom": -1.675, "structure_is_from": "the Materials Project"}, {"formula": "LiBiO3", "space_group": "Pccn", "share_of_atoms": 0.179, "formation_energy_eV_per_atom": -1.342, "structure_is_from": "the Materials Project"}], "energy_above_that_mixture_meV_per_atom": 12}, "notes_on_the_results": {"notes": ["Through its 4 O, Li shares corners with 6 Bi and 6 Mg. Through its 6 O, Bi shares edges with 2 Bi and 4 Mg, and corners with 6 Li. Through its 6 O, Mg shares edges with 4 Bi and 2 Mg, and corners with 6 Li.", "No moments survive from a start with parallel spins.", "The band gap is indirect, from a point near k = (0, 0.07, 0.67) to Γ. The least direct gap lies at Γ. Here k is in the reciprocal axes of the conventional cell."]}, "run_times": {"relaxation_and_ground_state": ["The learned potential PET-MAD, first guess at the structure, which DFT may not use (14 atoms): 11 s on 4 vCPUs (Intel Xeon).", "r²SCAN single point, 3 runs (14 atoms): from 11 s (45 k-points) to 27 s (6×6×6 k-mesh) on 4 vCPUs (Intel Xeon), summing to 64 s.", "r²SCAN relaxation (14 atoms, 4×4×4 k-mesh, 6 steps): 16 s on 4 vCPUs (Intel Xeon).", "r²SCAN single point with band energies, 2 runs (14 atoms, 4×4×4 k-mesh): 19 s (bands at 11 k-points) and 44 s (bands at 77 k-points) on 4 vCPUs (Intel Xeon).", "r²SCAN+SOC single point with band energies (14 atoms, 45 k-points, bands at 12 k-points): 10 s on 16 vCPUs (Intel Xeon).", "Together these used 13 vCPU-minutes."]}}